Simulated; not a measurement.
{"formula": "Na3Ba2NpS6", "space_group": "C2/m", "property": "relaxed structure and formation energy", "method": {"name": "r²SCAN+rVV10", "program": "dft", "known_error": "On compounds of Pa to Cm in our tests, with or without rVV10, it missed over 50 measured formation enthalpies by 0.07 to 0.08 eV per atom and 147 volumes by 2.2% on average."}, "notes": ["A learned potential took the relaxation's first steps, and DFT finished it. No distortion of lower symmetry was looked for, except any that an order of spins or orbitals brings, so the crystal may be unstable against one.", "The values with spin–orbit coupling rest on a further run, with no atom moved and the spins started along c. All the others leave it out. With Pa to Cm we haven't tested the coupling's effect on the formation energy against measurement, and it can differ much between functionals and between programs.", "The hull is built from a list of measured and predicted phases of these elements, in the same method. Most of those were relaxed by a learned potential and then loosely by DFT, which in a few left the potential's cell as it was.", "In our tests the cohesive energies of Th to Cm missed by up to 1 eV per atom.", "A label such as Na1 counts that element's sites, in the structure's order.", "The formation energy is relative to bcc Na, bcc Ba, α-Np and orthorhombic S₈.", "Our list of phases has no other structure of this formula, so none was compared.", "A partly filled 5f shell has several states in r²SCAN, and a calculation can end in one that is up to 0.1 eV per atom above the lowest, with another gap and another ranking of the magnetic orders.", "The moments on neptunium are the spins alone, without the orbital moment, which opposes the spin and is usually as large or larger. The real moments on neptunium, and their order, may be quite different, or they may vanish.", "Neptunium has no stable isotope, so this crystal is radioactive.", "r²SCAN+rVV10 can choose the wrong magnetic order, or give one to a crystal that really has none."], "structure": {"cell": {"a": 7.516, "b": 13.048, "c": 6.905, "beta": 111.26}, "sites": [["Na", "2a", 0, 0, 0], ["Na", "4g", 0, 0.3434, 0], ["Ba", "4h", 0, 0.1693, 0.5], ["Np", "2d", 0, 0.5, 0.5], ["S", "4i", 0.2873, 0, 0.7254], ["S", "8j", 0.2259, 0.3568, 0.7453]], "relaxed_in": "r²SCAN+rVV10", "before_relaxation": {"source": "a calculated one from the Alexandria database", "space_group": "C2/m", "cell": {"a": 7.522, "b": 13.294, "c": 7.079, "beta": 110.01}, "sites": [["Na", "2a", 0, 0, 0], ["Na", "4g", 0, 0.3573, 0], ["Ba", "4h", 0, 0.17, 0.5], ["Np", "2d", 0, 0.5, 0.5], ["S", "4i", 0.2794, 0, 0.7202], ["S", "8j", 0.217, 0.3594, 0.7365]]}}, "values": {"formation_energy_eV_per_atom": -1.782, "energy_above_hull_meV_per_atom": 61, "cohesive_energy_eV_per_atom": 4.38, "band_gap_eV": 0.87, "gap_is_direct": false, "least_direct_gap_eV": 0.89, "density_g_per_cm3": 4.07, "volume_Å3_per_atom": 26.3, "magnetic_order": "antiferromagnetic", "kind_of_order_is_decided_in_this_method": true, "net_moment_μB_per_formula_unit": 0.0, "formation_energy_with_spin_orbit_eV_per_atom": -1.789, "band_gap_with_spin_orbit_eV": 0.79, "dimensions_of_bonding": 3, "is_polar": false, "nearest_neighbours_Å": {"Np–S": 2.6, "Na–S": 2.85, "Ba–S": 3.09}, "neighbours": {"Na1": "6 S (4 at 2.86 and 2 at 3.35 Å) [NaS₆ octahedron, uneven bonds, angles 81 to 99°]", "Na2": "6 S (2 at 2.85, 2 at 2.86 and 2 at 3.40 Å) [NaS₆ octahedron, uneven bonds, angles 79 to 97°]", "Ba": "6 S (2 at 3.09, 2 at 3.11 and 2 at 3.12 Å) [BaS₆ octahedron, angles 74 to 98°]", "Np": "6 S (2 at 2.60 and 4 at 2.68 Å) [NpS₆ octahedron]", "S1": "1 Np at 2.60 Å, 3 Na (2 at 2.85 and 1 at 3.35 Å) and 2 Ba at 3.09 Å", "S2": "1 Np at 2.68 Å, 3 Na (2 at 2.86 and 1 at 3.40 Å) and 2 Ba at 3.11 and 3.12 Å"}, "lowest_mixture_of_other_formulas": [{"formula": "Na2NpS3", "space_group": "C2/m", "share_of_atoms": 0.5, "formation_energy_eV_per_atom": -1.717, "structure_is_by_analogy": true}, {"formula": "BaS", "space_group": "Fm-3m", "share_of_atoms": 0.333, "formation_energy_eV_per_atom": -2.448, "structure_is_from": "the Materials Project"}, {"formula": "Na2S2", "space_group": "P6_3/mmc", "share_of_atoms": 0.167, "formation_energy_eV_per_atom": -1.01, "structure_is_from": "the Materials Project"}], "energy_above_that_mixture_meV_per_atom": 61}, "notes_on_the_results": {"notes": ["Through its 6 S, each Na shares edges with 6 Na, 4 Ba and 2 Np, and corners with 4 Ba and 2 Np. Through its 6 S, Ba shares edges with 6 Na, 3 Ba and 3 Np, and corners with 6 Na. Through its 6 S, Np shares edges with 6 Na and 6 Ba, and corners with 6 Na.", "Its gap is called direct or indirect in the zone of the magnetic cell, which is twice as large as the crystal's primitive cell and folds its bands. r²SCAN puts the filled 5f levels of neptunium too high and the empty ones too low, so the real gap may be much wider than r²SCAN's."]}, "run_times": {"relaxation_and_ground_state": ["The learned potential PET-OMat, first guess at the structure, which DFT may not use (12 atoms): 7 s on 4 vCPUs (Intel Xeon).", "r²SCAN+rVV10 single point, 2 runs (12 atoms): 27 s (80 k-points, light settings) and 3.2 min (36 k-points, spin-polarised) on 4 vCPUs (Intel Xeon).", "r²SCAN+rVV10 single point, 12 runs (spin-polarised): from 20 s (12 atoms, 80 k-points, light settings) to 1.8 min (24 atoms, 60 k-points) on 16 vCPUs (Intel Xeon), summing to 11 min.", "r²SCAN+rVV10 relaxation (12 atoms, 4×4×4 k-mesh, spin-polarised, 10 steps): 4.0 min on 16 vCPUs (Intel Xeon).", "r²SCAN+rVV10 single point with band energies, 3 runs (24 atoms, spin-polarised): from 50 s (24 k-points, bands at 13 k-points) to 3.6 min (60 k-points, bands at 86 k-points) on 16 vCPUs (Intel Xeon), summing to 6.8 min.", "r²SCAN+rVV10+SOC single point with band energies (24 atoms, 24 k-points, bands at 13 k-points): 8.3 min on 16 vCPUs (Intel Xeon).", "Together these used 8.3 vCPU-hours."]}}